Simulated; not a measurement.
{"formula": "LaRuGeF", "space_group": "P4/nmm", "property": "band gap", "method": {"name": "HSE06, without phonons or spin–orbit coupling", "program": "dft", "known_error": "In our tests HSE06 closed several narrow gaps, of up to 0.3 eV, and an optical one of 0.75 eV. A zero can also be false where the real crystal has a lower symmetry."}, "notes": ["The calculation keeps the crystal's symmetry, so it could miss a gap that needs orbitals or charges to order, or atoms to pair."], "structure": {"origin_choice": 2, "cell": {"a": 4.28, "c": 7.932}, "sites": [["La", "2c", 0.25, 0.25, 0.3135], ["Ru", "2a", 0.75, 0.25, 0], ["Ge", "2c", 0.25, 0.25, 0.8527], ["F", "2b", 0.75, 0.25, 0.5]], "relaxed_in": "r²SCAN", "starting_structure": "a calculated one from the Alexandria database"}, "values": {"band_gap_eV": 0.0}, "ground_state": {"method": "r²SCAN", "program": "dft", "energy_above_hull_meV_per_atom": 28, "band_gap_eV": 0.0, "magnetic_order": "none"}, "run_times": {"this_property": ["HSE06 single point, 2 runs (8 atoms, 128 k-points): 16 to 18 s each on 16 vCPUs (AMD EPYC)."]}}